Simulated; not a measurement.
{"series": "Pd adatoms on Mo(110), with a pseudomorphic cap beneath them", "what_changes": "the cap", "about": "These values are gathered from the members' own records, and the series may have further members that aren't given here. A pair of members is compared in the methods that have both. The methods disagree on it if two put it in opposite orders, each by more than any stated margin, and it's otherwise too close to tell if one is within that margin. Signs are counted likewise. A percentage is null where the mean size is within the margin. Agreement between methods doesn't show that they're right.", "quantities": [{"quantity": "barrier for hopping, in the easiest direction, in eV", "methods_and_checks": [{"for": ["none"], "about": "Plane-wave PAW in the DFT code. Sites and paths were searched on a learned potential that was corrected to each member's first method, and were converged in every semilocal one, while any hybrid's values are single points. A barrier for hopping is the highest saddle on the lowest route that was found from the adatom's lowest site to a copy of it, less that site's energy. On flat faces, mostly of metals, r²SCAN+rVV10's barriers have a median error of 26% against 87 measurements, which misses our mark of 20%."}, {"for": ["1 Pd layer", "2 Pd layers"], "about": "Plane-wave PAW in the DFT code. Sites and paths were searched on a learned potential that was corrected to each member's first method, and were converged in every semilocal one, while any hybrid's values are single points. A barrier for hopping is the highest saddle on the lowest route that was found from the adatom's lowest site to a copy of it, less that site's energy. On flat faces, mostly of metals, r²SCAN+rVV10's barriers have a median error of 26% against 87 measurements, which misses our mark of 20%. No strained, capped, alloyed or partly covered metal was among them."}], "members": [{"member": "none", "r²SCAN+rVV10": 0.453, "PBEsol": 0.457, "RPBE": 0.39}, {"member": "1 Pd layer", "r²SCAN+rVV10": 0.345, "PBEsol": 0.364, "RPBE": 0.264}, {"member": "2 Pd layers", "note": "Its own record lists a doubt.", "r²SCAN+rVV10": 0.461, "PBEsol": 0.526, "RPBE": 0.396}], "agreement": {"margin": 0.02, "all methods": {"on_each_member's_sign": {"agree": 3, "disagree": 0}, "on_each_pair's_order": {"agree": 2, "disagree": 0, "too_close_to_tell": 1}}, "PBEsol against r²SCAN+rVV10": {"on_each_member's_sign": {"agree": 3, "disagree": 0}, "on_each_pair's_order": {"agree": 2, "disagree": 0, "too_close_to_tell": 1}, "mean_difference": 0.0293, "mean_absolute_difference_as_percent_of_the_mean_size": 7.0, "mean_absolute_difference_in_changes_between_members_as_percent_of_their_mean_size": 52.6}, "RPBE against r²SCAN+rVV10": {"on_each_member's_sign": {"agree": 3, "disagree": 0}, "on_each_pair's_order": {"agree": 2, "disagree": 0, "too_close_to_tell": 1}, "mean_difference": -0.0697, "mean_absolute_difference_as_percent_of_the_mean_size": 16.6, "mean_absolute_difference_in_changes_between_members_as_percent_of_their_mean_size": 15.5}}}, {"quantity": "adsorption energy, in eV", "methods_and_checks": ["Plane-wave PAW in the DFT code. Sites and paths were searched on a learned potential that was corrected to each member's first method, and were converged in every semilocal one, while any hybrid's values are single points. An adsorption energy is from the clean slab and the free atom, and is negative where the atom binds. Against 26 measured adsorption energies of metal atoms, nearly all on metals, r²SCAN+rVV10's median error is 26% (0.53 eV; always guessing the measured median gives 15%), and it binds too strongly in 21. That misses our mark of 10%."], "members": [{"member": "none", "r²SCAN+rVV10": -4.82, "PBEsol": -4.83, "RPBE": -3.77}, {"member": "1 Pd layer", "r²SCAN+rVV10": -3.364, "PBEsol": -3.362, "RPBE": -2.302}, {"member": "2 Pd layers", "note": "Its own record lists a doubt.", "r²SCAN+rVV10": -3.474, "PBEsol": -3.532, "RPBE": -2.413}], "agreement": {"margin": 0.02, "all methods": {"on_each_member's_sign": {"agree": 3, "disagree": 0}, "on_each_pair's_order": {"agree": 3, "disagree": 0}}, "PBEsol against r²SCAN+rVV10": {"on_each_member's_sign": {"agree": 3, "disagree": 0}, "on_each_pair's_order": {"agree": 3, "disagree": 0}, "mean_difference": -0.022, "mean_absolute_difference_as_percent_of_the_mean_size": 0.6, "mean_absolute_difference_in_changes_between_members_as_percent_of_their_mean_size": 4.1}, "RPBE against r²SCAN+rVV10": {"on_each_member's_sign": {"agree": 3, "disagree": 0}, "on_each_pair's_order": {"agree": 3, "disagree": 0}, "mean_difference": 1.06, "mean_absolute_difference_as_percent_of_the_mean_size": 27.2, "mean_absolute_difference_in_changes_between_members_as_percent_of_their_mean_size": 0.8}}}]}